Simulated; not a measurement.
{"formula": "CaSn4Te5", "space_group": "Immm", "property": "lattice thermal conductivity", "of": {"temperature_K": 300}, "method": {"name": "the phonons' Boltzmann equation with three-phonon, four-phonon and isotope scattering, and wave-like tunnelling between branches, on forces from r²SCAN+rVV10", "program": "The DFT code, phono3py 4.13 and FourPhonon 1.3, with our own scripts for the force constants", "known_error": "In our test of r²SCAN near 300 K on 7 crystals with such strongly damped phonons, it was typically a factor of 1.4 from the measured value, and mostly too low."}, "notes": ["The crystal is taken as perfectly ordered, and any mixing of its elements on one kind of site, as in a solid solution, would usually lower the conductivity, and greatly if their masses differ widely.", "The conductivity is a mean over directions, for the perfect lattice as it is at 0 K, whether or not that survives to this temperature.", "The force constants were fitted to the forces in 128 randomly displaced supercells, with Born charges found by perturbation theory with r²SCAN.", "The strongest bonds set the cubic forces' share, which says little of a loosely held atom.", "The carriers' medians are weighted by the heat that each mode carries, and that of the free path needn't be the product of the other two. These medians follow whichever modes still carry the heat, so more scattering can raise them.", "The carriers' speed along a direction is only its part that way, and the figures that name no direction are of the mean.", "Branches are counted from the lowest at each wavevector.", "The phonons' mesh has 990 wavevectors, and a listed mode's share of the heat is that of all its equivalent wavevectors together. The modes nearest Γ also stand for the longer waves that the mesh misses, so their shares, and those of the lowest frequencies, depend on the mesh. The four-phonon rates are sampled at random, so the lifetime and share of a mode that is scattered mostly that way can be far off.", "Tunnelling between branches is in the conductivity, and is left out of the shares of the heat and of the medians.", "An element's sites are numbered in the order in which the structure lists them.", "Wavevectors q are in the reciprocal axes of the conventional cell.", "The values leave out spin–orbit coupling.", "The remaining notes are on the crystal's structure and ground state.", "The ground state's two gaps alone don't show whether spin–orbit coupling has inverted the bands.", "With spin–orbit coupling a gap in r²SCAN+rVV10 is usually too narrow, unless the bands are inverted, so it needn't be nearer the real one than the gap without."], "caution": "Some of these results are doubtful; see the notes after them.", "structure": {"cell": {"a": 4.485, "b": 6.333, "c": 22.481}, "sites": [["Ca", "2a", 0, 0, 0], ["Sn", "4i", 0, 0, 0.2009], ["Sn", "4i", 0, 0, 0.3999], ["Te", "2d", 0.5, 0, 0.5], ["Te", "4j", 0.5, 0, 0.1003], ["Te", "4j", 0.5, 0, 0.3005]], "relaxed_in": "r²SCAN+rVV10", "starting_structure": "a calculated one from the Alexandria database"}, "values": {"conductivity_W_per_m_K": 1.3, "conductivity_by_axis_W_per_m_K": {"a": 1.1, "b": 1.8, "c": 0.88}, "isotopically_pure_conductivity_W_per_m_K": 1.3, "conductivity_in_100_nm_grains_W_per_m_K": 1.2, "conductivity_by_axis_within_one_100_nm_grain_W_per_m_K": {"a": 1.0, "b": 1.7, "c": 0.82}, "frequency_below_which_heat_is_carried_in_100_nm_grains_cm-1": {"50%": 55, "90%": 93}, "percent_of_heat_by_the_lowest_three_branches_in_100_nm_grains": 36, "lattice_thermal_diffusivity_mm2_per_s": 0.99, "isochoric_heat_capacity_MJ_per_m3_K": 1.28, "heat_carriers": {"median_free_path_nm": 3.1, "median_speed_km_per_s": 1.4, "median_lifetime_ps": 1.9, "percent_of_heat_capacity_that_carries_half_the_heat": 8.4}, "heat_carriers_along_the_best_direction": {"median_speed_km_per_s": 1.3, "median_lifetime_ps": 1.7, "percent_of_heat_capacity_that_carries_half_the_heat": 7.2}, "heat_carriers_along_the_worst_direction": {"median_speed_km_per_s": 1.1, "median_lifetime_ps": 2.7, "percent_of_heat_capacity_that_carries_half_the_heat": 1.2}, "frequency_below_which_heat_is_carried_cm-1": {"50%": 52, "90%": 92}, "percent_of_heat_by_frequency_cm-1": {"0 to 20": 14, "20 to 40": 23, "40 to 60": 23, "60 to 80": 20, "80 to 100": 15, "100 to 120": 4, "over 120": 2}, "percent_of_heat_by_branch": {"1": 18, "2": 13, "3": 9, "4": 5, "5": 3, "6": 3, "7 to 30": 47}, "modes_that_carry_the_most_heat": [{"branch": 2, "at": "q = (0, 1/11, 0)", "equivalent_wavevectors": 2, "frequency_cm-1": 8, "speed_km_per_s": 1.5, "lifetime_ps": 160, "percent_of_heat": 2.1}, {"branch": 1, "at": "q = (0, 1/11, 0)", "equivalent_wavevectors": 2, "frequency_cm-1": 8, "speed_km_per_s": 1.5, "lifetime_ps": 120, "percent_of_heat": 1.5}, {"branch": 1, "at": "q = (0, 0, 1/3)", "equivalent_wavevectors": 2, "frequency_cm-1": 8, "speed_km_per_s": 1.5, "lifetime_ps": 76, "percent_of_heat": 1.1}, {"branch": 1, "at": "q = (1/15, 0, 1/3)", "equivalent_wavevectors": 4, "frequency_cm-1": 10, "speed_km_per_s": 1.3, "lifetime_ps": 52, "percent_of_heat": 0.9}, {"branch": 3, "at": "q = (0, 0, 1/3)", "equivalent_wavevectors": 2, "frequency_cm-1": 18, "speed_km_per_s": 3.6, "lifetime_ps": 12, "percent_of_heat": 0.9}, {"branch": 1, "at": "q = (1/15, 1/11, 1/3)", "equivalent_wavevectors": 8, "frequency_cm-1": 12, "speed_km_per_s": 1.4, "lifetime_ps": 25, "percent_of_heat": 0.8}, {"branch": 3, "at": "q = (1/15, 0, 0)", "equivalent_wavevectors": 2, "frequency_cm-1": 17, "speed_km_per_s": 3.5, "lifetime_ps": 12, "percent_of_heat": 0.8}, {"branch": 1, "at": "q = (1/15, 0, 0)", "equivalent_wavevectors": 2, "frequency_cm-1": 7, "speed_km_per_s": 1.3, "lifetime_ps": 58, "percent_of_heat": 0.6}], "heat_capacity_weighted_anharmonic_linewidth_percent_of_frequency": 5.6, "that_linewidth_without_four_phonon_scattering_percent": 3.5, "cubic_forces_at_classical_thermal_displacements_percent_of_harmonic": 26, "four_phonon_percent_of_heat_carrying_phonons_scattering": 28, "tunnelling_percent_of_conductivity": 27}, "ground_state": {"method": "r²SCAN+rVV10", "program": "dft", "energy_above_hull_meV_per_atom": 19, "magnetic_order": "none"}, "notes_on_the_results": {"notes": ["The conductivity would be 53% higher without four-phonon scattering, and 8% lower in the relaxation-time approximation.", "Our own correction for the longest sound waves, which phono3py's mesh samples poorly, gives 4% of the conductivity.", "The grains' walls are taken to scatter every phonon. The conductivity in grains includes 0.34 W/(m K) of tunnelling, which was calculated again with the walls' scattering added to the modes' widths. The values by axis within one grain include tunnelling.", "Tunnelling isn't calculated again for the mean values without four-phonon scattering and with one isotope of each element, but is held at 0.34 W/(m K).", "By the fitted force constants, the lowest optical mode at Γ is 24 cm⁻¹, moving the atoms mostly along b, with 60% of its kinetic energy on Sn (47% on Sn2 and 13% on Sn1) and 38% on Te (25% on Te2); and the lowest mode of the waves that double the cell, at the zone-boundary point q = (0, 0, 1), is 20 cm⁻¹, moving the atoms mostly along b, with 56% of its kinetic energy on Sn (40% on Sn1 and 16% on Sn2) and 44% on Te (31% on Te3 and 13% on Te2). Under 40 cm⁻¹ the fit can be off by tens of cm⁻¹, and can hide a weak instability. A mode can be low because its atoms are heavy, so these shares needn't show which atom is held most loosely. But a separate calculation by frozen waves gave 14 cm⁻¹ for the lowest optical mode at Γ. So at least one of the two calculations is off there, and the conductivity may be too.", "At 300 K its phonons are strongly damped. Heat then also shifts their frequencies, which is left out, and can change the value by a third or more.", "A separate calculation of its harmonic spectrum, by frozen waves, found no imaginary mode at its own wavevectors.", "The remaining notes are on the crystal's structure and ground state.", "In r²SCAN+rVV10, a gap as narrow as this crystal's is often half the real one, or less."]}, "run_times": {"this_property": ["Drawing of randomly displaced supercells: 1 s on 4 vCPUs (AMD EPYC).", "r²SCAN+rVV10 single point, 132 runs: from 11 s (30 atoms, 18 k-points) to 43 s (50 atoms, 12 k-points) on 16 vCPUs, summing to 49 min.", "r²SCAN DFPT permittivity and Born charges with their ground state (10 atoms, 120 k-points, 540-point k-mesh for the density and further k-points of its own for the field's response): 3.8 min on 16 vCPUs (AMD EPYC).", "phono3py and FourPhonon, phonon Boltzmann transport with three-phonon scattering and randomly sampled four-phonon processes, after a fit of force constants to given forces (10 atoms, 990 three-phonon q-points): 3.9 min on 16 vCPUs (Intel Xeon).", "Together these used 15 vCPU-hours."]}}